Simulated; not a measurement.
{"formula": "TmAgTe2", "space_group": "P-42_1m", "property": "lattice thermal conductivity", "of": {"temperature_K": 600}, "method": {"name": "the phonons' Boltzmann equation with three-phonon, four-phonon and isotope scattering, and wave-like tunnelling between branches, on forces from r²SCAN+rVV10", "program": "Our DFT code, phono3py 4.13 and FourPhonon 1.3, with our own scripts for the force constants", "known_error": "In our tests near 300 K, some in PBEsol, crystals that were too anharmonic for this method or had imaginary modes came out at 0.3 to 4 times the measured value."}, "notes": ["The crystal is taken as perfectly ordered, and any mixing of its elements on one kind of site, as in a solid solution, would usually lower the conductivity, and greatly if their masses differ widely.", "Wavevectors q are in the reciprocal axes of the conventional cell.", "Our tests of these vibrations against measurement had no crystal with a partly filled 4f shell in the core.", "The values leave out spin–orbit coupling.", "The remaining notes are on the crystal's structure and ground state.", "Tm is calculated as trivalent, with its 4f electrons held in the core, so their moment and levels are left out. Its PAW file is pslibrary's, regenerated with an added f projector that was set by agreement with VASP.", "Tm's empty 4f level may really lie below the conduction band, and narrow the gap.", "r²SCAN+rVV10 puts Cu's and Ag's filled d levels too high, so such a compound's gap is typically 0.6 to 1.1 eV too narrow, and can close.", "The ground state's values with spin–orbit coupling are our DFT code's without it, plus the changes that VASP finds in r²SCAN, since our DFT code can't add it with our PAW files that hold 4f electrons in the core."], "caution": "Some of these results are doubtful; see the notes after them.", "structure": {"cell": {"a": 7.041, "c": 4.57}, "sites": [["Ag", "2a", 0, 0, 0], ["Tm", "2c", 0, 0.5, 0.1973], ["Te", "4e", 0.2023, 0.7023, 0.7096]], "relaxed_in": "r²SCAN+rVV10", "starting_structure": "a calculated one from the Materials Project"}, "values": {"conductivity_W_per_m_K": null}, "ground_state": {"method": "r²SCAN+rVV10", "program": "our DFT code", "energy_above_hull_meV_per_atom": 0, "magnetic_order_without_4f_moments": "none"}, "notes_on_the_results": {"notes": ["The conductivity isn't settled, since in displacements as large as thermal motion's at 600 K the cubic forces are 31.8% of the harmonic ones, and we trust force constants of the lattice at rest only up to 30%. The fitted force constants give no imaginary phonon.", "Its phonons' widths are on average 10.7% of their frequencies, where we trust this perturbation theory only up to 8%. The solution itself came to 0.69 W/(m K), as a mean over directions. That and the figures below may be far off, and count as no values. In our tests, crystals that were too anharmonic mostly came out at 0.4 to 0.9 times their measured conductivities, but CuI at 4 times. The force constants were fitted to the forces in 140 randomly displaced supercells, with Born charges found by perturbation theory in our DFT code with r²SCAN.", "By direction, the solution came to 0.71 W/(m K) in the plane of a and b, and 0.64 along c.", "The heat capacity is 1.46 MJ/(m³ K). In displacements as large as classical thermal motion's, the cubic forces are 32% of the harmonic ones. The strongest bonds set that figure, which says little of a loosely held atom. Over all the modes, most of which carry little heat, the phonons' widths are on average 10.7% of their frequencies. Four-phonon collisions make 21% of the scattering of those that carry the heat.", "Half of the heat is carried by phonons below 23 cm⁻¹, and nine tenths below 71, in a spectrum that reaches 167. Half is carried by free paths of over 16 nm, in modes that hold 0.50% of the heat capacity. Half is carried by phonons that are faster than 1.6 km/s, and half by those that live longer than 9.4 ps. These medians follow whichever modes still carry the heat, so more scattering can raise them.", "By frequency, in steps of 10 cm⁻¹ from zero, the shares of the heat are 8, 34, 22, 9, 6, 5, 5, 1, 2 and 2%, with 5% above 100. By branch, counted from the lowest at each wavevector, the first 6 carry 29, 20, 24, 2, 4 and 5%, and the other 18 together 17%.", "These are the 8 modes with the largest shares of the heat on this mesh of 1,215 wavevectors, each with its number of equivalent wavevectors, its frequency, speed and lifetime, and their joint share: branch 3 at q = (0, 0, 1/15), ×2, 14 cm⁻¹, 2.9 km/s, 76 ps, 6.7%; branch 3 at q = (1/9, 0, 0), ×4, 16 cm⁻¹, 2.9 km/s, 30 ps, 5.8%; branch 3 at q = (1/9, 0, 1/15), ×8, 23 cm⁻¹, 3.0 km/s, 15 ps, 5.0%; branch 1 at q = (1/9, 0, 0), ×4, 10 cm⁻¹, 1.9 km/s, 46 ps, 3.6%; branch 1 at q = (1/9, 0, 1/15), ×8, 10 cm⁻¹, 1.4 km/s, 49 ps, 3.4%; branch 1 at q = (0, 0, 1/15), ×2, 9 cm⁻¹, 1.9 km/s, 63 ps, 2.3%; branch 2 at q = (0, 0, 1/15), ×2, 9 cm⁻¹, 1.9 km/s, 63 ps, 2.3%; branch 2 at q = (1/9, 0, 1/15), ×8, 15 cm⁻¹, 1.9 km/s, 15 ps, 2.1%. The modes nearest Γ also stand for the longer waves that the mesh misses, so their shares, and those of the lowest frequencies, depend on the mesh. The four-phonon rates are sampled at random, so the lifetime and share of a mode that is scattered mostly that way can be far off.", "It would be 21% higher without four-phonon scattering, the same with one isotope of each element, and the same by relaxation times, which treat every collision as resisting the flow. Tunnelling between modes gives 27% of it, or 0.19 W/(m K), which is left out of the shares of the heat above. Our own correction for the longest sound waves, which phono3py's mesh samples poorly, gives 11% of the conductivity. In grains of 100 nm, whose walls scatter every phonon, it is 0.57 W/(m K), or 83% as much. That includes 0.19 W/(m K) of tunnelling, which was calculated again with the walls' scattering added to the modes' widths. Of the heat in those grains, tunnelling aside, half is carried below 28 cm⁻¹ and nine tenths below 86, and the lowest three branches carry 64%. With tunnelling, the conductivity within such a grain is 0.62 W/(m K) along a, 0.62 along b and 0.47 along c. Tunnelling isn't calculated again for the mean values without four-phonon scattering and with one isotope of each element, but is held at 0.19 W/(m K).", "By the fitted force constants, the lowest optical mode at Γ is 38 cm⁻¹, moving the atoms mostly perpendicular to c, with 41% of its kinetic energy on Ag, 30% on Tm and 29% on Te; and the lowest mode of the waves that double the cell, at A, is 31 cm⁻¹, with 45% of its kinetic energy on Te, 33% on Tm and 22% on Ag. Under 40 cm⁻¹ the fit can be off by tens of cm⁻¹, and can hide a weak instability. A mode can be low because its atoms are heavy, so these shares needn't show which atom is held most loosely.", "At 600 K its phonons are strongly damped. Heat then also shifts their frequencies, which is left out, and can change the value by a third or more. The 4f levels of Tm, which scatter phonons and hold heat in a real crystal, are left out.", "A separate calculation of its harmonic spectrum, by frozen waves, found no imaginary mode at its own wavevectors."]}, "run_times": {"this_property": ["Drawing of randomly displaced supercells: 2 s on 4 vCPUs (AMD EPYC).", "Our DFT code, r²SCAN+rVV10 single point, 126 runs: from 8 s (32 atoms, 2×2×2 k-mesh) to 33 s (40 atoms, 18 k-points) on 16 vCPUs (AMD EPYC), summing to 32 min.", "Our DFT code, r²SCAN+rVV10 single point, 18 runs (24 atoms): from 15 s to 23 s (both of those: 2×2×2 k-mesh) on 4 vCPUs (AMD EPYC), summing to 5.9 min.", "Our DFT code, r²SCAN DFPT permittivity and Born charges with their ground state (8 atoms, 175 k-points, 1,400-point k-mesh for the field's response in a reduced basis): 2.9 min on 16 vCPUs (AMD EPYC).", "phono3py and FourPhonon, phonon Boltzmann transport with three-phonon scattering and randomly sampled four-phonon processes, after a fit of force constants to given forces (8 atoms, 1,215 three-phonon q-points): 2.6 min on 16 vCPUs (AMD EPYC).", "Together these used 10 vCPU-hours."]}}